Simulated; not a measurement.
{"series": "Capture at the levels of Ru_i in α-Al₂O₃", "what_changes": "the charge", "about": "These values are gathered from the members' own records, and the series may have further members that aren't given here. A pair of members is compared in the methods that have both. The methods disagree on it if two put it in opposite orders, each by more than any stated margin, and it's otherwise too close to tell if one is within that margin. Signs are counted likewise. A percentage is null where the mean size is within the margin. Agreement between methods doesn't show that they're right.", "quantities": [{"quantity": "the level above the valence band, in eV", "methods_and_checks": ["DFT, in supercells of 120 to 224 sites, with the screened hybrid HSE06, r²SCAN with 1/ε∞ of exact exchange (DD-r²SCAN), the middle-range hybrid HISS and plain r²SCAN. Each has its own band edges and its own curves, along the line between the two charges' minima. A small v is a vacancy. HSE06's levels passed their lab check, missing 55 measured ones, mostly in Si, Ge and GaN, by 0.13 eV on average (10% of the gap), while HISS's and r²SCAN's failed it. HSE06's differences within a host missed by 0.14 eV, nearly their own mean size, its only three in oxides were about 0.4 eV too shallow, and no gate oxide or silicon nitride was checked."], "members": [{"member": "(+2/+1)", "HSE06": 5.38, "DD-r²SCAN": 6.4, "HISS": 6.07, "r²SCAN": 4.58}, {"member": "(+1/0)", "note": "Its own record has further notes.", "HSE06": 6.22, "DD-r²SCAN": 7.23, "HISS": 7.0, "r²SCAN": 5.34}, {"member": "(0/-1)", "note": "-1 is never the stable charge. Its own record has further notes.", "HSE06": 6.68, "DD-r²SCAN": 8.04, "HISS": 7.61, "r²SCAN": 5.83}, {"member": "(-1/-2)", "note": "-1 is never the stable charge.", "HSE06": 6.44, "DD-r²SCAN": 7.67, "HISS": 7.28, "r²SCAN": 5.63}], "agreement": {"margin": 0.03, "all methods": {"on_each_member's_sign": {"agree": 4, "disagree": 0}, "on_each_pair's_order": {"agree": 6, "disagree": 0}}, "DD-r²SCAN against HSE06": {"on_each_member's_sign": {"agree": 4, "disagree": 0}, "on_each_pair's_order": {"agree": 6, "disagree": 0}, "mean_difference": 1.16, "mean_absolute_difference_as_percent_of_the_mean_size": 18.7, "mean_absolute_difference_in_changes_between_members_as_percent_of_their_mean_size": 30.6}, "HISS against HSE06": {"on_each_member's_sign": {"agree": 4, "disagree": 0}, "on_each_pair's_order": {"agree": 6, "disagree": 0}, "mean_difference": 0.81, "mean_absolute_difference_as_percent_of_the_mean_size": 13.1, "mean_absolute_difference_in_changes_between_members_as_percent_of_their_mean_size": 18.9}, "r²SCAN against HSE06": {"on_each_member's_sign": {"agree": 4, "disagree": 0}, "on_each_pair's_order": {"agree": 6, "disagree": 0}, "mean_difference": -0.835, "mean_absolute_difference_as_percent_of_the_mean_size": 13.5, "mean_absolute_difference_in_changes_between_members_as_percent_of_their_mean_size": 6.8}}}, {"quantity": "the mean of the two charges' relaxation energies, in eV", "methods_and_checks": ["DFT, in supercells of 120 to 224 sites, with the screened hybrid HSE06, r²SCAN with 1/ε∞ of exact exchange (DD-r²SCAN), the middle-range hybrid HISS and plain r²SCAN. Each has its own band edges and its own curves, along the line between the two charges' minima. A small v is a vacancy. These missed their lab check: 20 in HSE06, mostly in GaN, were too large by 0.17 eV on average (53% of their mean), as an offset and not a factor, though changes within a host were good to 28%."], "members": [{"member": "(+2/+1)", "HSE06": 1.74, "DD-r²SCAN": 1.82, "HISS": 1.82, "r²SCAN": 1.68}, {"member": "(+1/0)", "note": "Its own record has further notes.", "HSE06": 1.63, "DD-r²SCAN": 1.7, "HISS": 1.7, "r²SCAN": 1.57}, {"member": "(0/-1)", "note": "-1 is never the stable charge. Its own record has further notes. HSE06's, DD-r²SCAN's, HISS's and r²SCAN's rest on an extended curve.", "HSE06": 2.88, "DD-r²SCAN": 3.0, "HISS": 3.0}, {"member": "(-1/-2)", "note": "-1 is never the stable charge.", "HSE06": 1.7, "DD-r²SCAN": 1.87, "HISS": 1.87, "r²SCAN": 1.64}]}, {"quantity": "the classical barrier to capturing an electron, in eV, where the level is in the gap and the curves give one under 2.5", "methods_and_checks": ["DFT, in supercells of 120 to 224 sites, with the screened hybrid HSE06, r²SCAN with 1/ε∞ of exact exchange (DD-r²SCAN), the middle-range hybrid HISS and plain r²SCAN. Each has its own band edges and its own curves, along the line between the two charges' minima. A small v is a vacancy. These missed their lab check: half of 16 in HSE06 were 0.12 to 2.3 eV where the measured activation energy is under 0.09, so a high one doesn't show that the real capture is slow."], "members": [{"member": "(+2/+1)", "note": "HSE06's, DD-r²SCAN's, HISS's and r²SCAN's rest on an extended curve."}, {"member": "(+1/0)", "note": "Its own record has further notes. HSE06's and r²SCAN's rest on an extended curve.", "HSE06": 0.01, "HISS": 0.07, "r²SCAN": 0.01}, {"member": "(0/-1)", "note": "-1 is never the stable charge. Its own record has further notes. HSE06's, DD-r²SCAN's and r²SCAN's rest on an extended curve."}, {"member": "(-1/-2)", "note": "-1 is never the stable charge.", "HSE06": 0.0, "DD-r²SCAN": 0.07, "HISS": 0.01, "r²SCAN": 0.01}]}]}